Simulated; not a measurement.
{"formula": "HfGe", "space_group": "Cmcm", "property": "relaxed structure and formation energy", "method": {"name": "r²SCAN", "program": "dft", "known_error": "On alloys and other crystals with few anions or none in our tests, it missed measured formation enthalpies by 0.05 eV per atom and volumes by 1.5% on average. Its competing phases and elements may have used one too. Put on one zero, their energies agreed within 0.13 meV per atom in nine of ten, but about one magnetic run in fifty ended in another state."}, "notes": ["A learned potential took the relaxation's first steps, and DFT finished it. No distortion of lower symmetry was looked for, except any that an order of spins or orbitals brings, so the crystal may be unstable against one.", "The values with spin–orbit coupling rest on a further run, with no atom moved. All the others leave it out.", "The hull is built from a list of measured and predicted phases of these elements, in the same method. Most of those were relaxed by a learned potential and then loosely by DFT, which in a few left the potential's cell as it was.", "In our tests the cohesive energies of 22 transition metals missed by 0.4 eV per atom on average, and a compound carries its elements' errors in proportion.", "The states at the Fermi level are averaged over about 0.1 eV.", "The formation energy is relative to hcp Hf and diamond Ge."], "values": {"formation_energy_eV_per_atom": -0.669, "energy_above_hull_meV_per_atom": 23, "cohesive_energy_eV_per_atom": 5.79, "band_gap_eV": 0.0, "states_at_fermi_level_per_eV_per_atom": 0.3, "unenhanced_sommerfeld_coefficient_mJ_per_K2_per_mol_of_atoms": 0.71, "density_g_per_cm3": 11.51, "volume_Å3_per_atom": 18.11, "magnetic_order": "none", "formation_energy_with_spin_orbit_eV_per_atom": -0.674, "band_gap_with_spin_orbit_eV": 0.0, "states_at_fermi_level_with_spin_orbit_per_eV_per_atom": 0.24, "dimensions_of_bonding": 3, "is_polar": false, "nearest_neighbours_Å": {"Ge–Ge": 2.63, "Hf–Ge": 2.69}, "neighbours": {"Hf": "7 Ge (1 at 2.69, 4 at 2.74 and 2 at 2.99 Å) and 6 Hf (4 at 3.44 and 2 at 3.45 Å)", "Ge": "2 Ge at 2.63 Å and 7 Hf (1 at 2.69, 4 at 2.74 and 2 at 2.99 Å)"}, "lowest_mixture_of_other_formulas": [{"formula": "Hf5Ge4", "space_group": "Pnma", "share_of_atoms": 0.75, "formation_energy_eV_per_atom": -0.763, "structure_is_from": "the Materials Project"}, {"formula": "HfGe2", "space_group": "Cmcm", "share_of_atoms": 0.25, "formation_energy_eV_per_atom": -0.479, "structure_is_from": "the Materials Project"}], "energy_above_that_mixture_meV_per_atom": 23}, "measured": ["Measured on HfGe (Pnma): band gap 0 eV (metallic, no gap)."], "structure": {"cell": {"a": 3.747, "b": 10.025, "c": 3.858}, "sites": [["Hf", "4c", 0, 0.1428, 0.25], ["Ge", "4c", 0, 0.4108, 0.25]], "relaxed_in": "r²SCAN", "before_relaxation": {"source": "a calculated one from the Alexandria database", "space_group": "Cmcm", "cell": {"a": 3.762, "b": 10.059, "c": 3.898}, "sites": [["Hf", "4c", 0, 0.1423, 0.25], ["Ge", "4c", 0, 0.4104, 0.25]]}}, "notes_on_the_results": {"notes": ["Another structure of this formula, one built by analogy with a form of ZrGe, in space group Pnma, lies 21 meV per atom below the crystal. That structure has a formation energy of −0.690 eV per atom and 18.2 Å³ per atom, and is listed with 8 atoms in its primitive cell. On its own mesh of k-points, that structure's gap is zero in r²SCAN.", "No lower state came from starting with parallel spins.", "Its electrons could fill whole bands, but these overlap the next by at least 0.94 eV."]}, "run_times": {"relaxation_and_ground_state": ["The learned potential PET-MAD, first guess at the structure, which DFT may not use (4 atoms): 12 s on 4 vCPUs (AMD EPYC).", "r²SCAN single point, 4 runs (4 atoms): from 7 s (480 k-points, light settings) to 10 s (480 k-points, spin-polarised, light settings) on 4 vCPUs (AMD EPYC), summing to 35 s.", "r²SCAN relaxation (4 atoms, 560 k-points, 5 steps): 16 s on 4 vCPUs (AMD EPYC).", "r²SCAN relaxation (4 atoms, 2,880 k-points, 4 steps): 20 s on 16 vCPUs (AMD EPYC).", "r²SCAN single point with band energies (4 atoms, 672 k-points, bands at 491 k-points): 20 s on 4 vCPUs (AMD EPYC).", "r²SCAN single point with density of states (4 atoms, 1,944 k-points): 16 s on 4 vCPUs (AMD EPYC).", "r²SCAN+SOC single point with density of states (4 atoms, 1,944 k-points): 43 s on 16 vCPUs (AMD EPYC).", "Together these used 23 vCPU-minutes."]}}